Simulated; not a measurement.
{"formula": "Be2Ge2As3P", "space_group": "C2", "property": "point defect", "of": {"defect": "Dy on Ge's site"}, "method": {"name": "HSE06 supercell at one k-point, with the atoms held where r²SCAN left them after a search in PBEsol, and corrected for its size, with the 4f electrons of Dy held in the core, as many as Dy³⁺ has", "program": "VASP 6.6.1, with our DFT code for the band gap and the permittivities, and pydefect 0.10.1 for the correction", "known_error": "This sort of defect wasn't checked systematically, but donors' levels deeper than 0.1 eV were 0.3 eV from measured ones on average, and anion vacancies' 0.5 eV; any level at which the 4f shell of Dy gains or loses an electron is missing, and so is any charge that needs one."}, "notes": ["Charges from +1 to −1 were calculated, in a supercell of 48 atoms whose images lie 10.0 Å apart. There, at one mean-value k-point, away from Γ, VASP relaxed seven defect structures with PBEsol, and then, with r²SCAN, the best at each charge that the defect held. A relaxation stops, often at its first step in the second functional, once it is predicted to gain under 4 meV more in the first or 8 meV in the second, and that gain is counted. One that runs out of steps may have up to 50 meV left. The size correction (after Kumagai and Oba) uses a static permittivity of 11.7 to 12.0 by axis.", "The 4f electrons of Dy are held in the core, so any band edge, level or trapping that they would bring is left out.", "Only the nearest neighbours are listed, so longer bonds may be left out.", "A shallow level's depth isn't the hybrid's own, since the model takes its mass and permittivity from the study in r²SCAN."], "values": {"host_band_gap_eV": 1.33, "stable_charges": [0, -1], "transition_levels": [{"charges": "0/-1", "above_valence_band_eV": 0.04, "below_conduction_band_eV": 1.29, "kind": "shallow acceptor"}]}, "structure": {"cell": {"a": 11.984, "b": 5.35, "c": 5.342, "beta": 116.46}, "sites": [["Be", "4c", 0.1216, 0, 0.8631], ["Ge", "4c", 0.1235, 0.4864, 0.379], ["As", "2a", 0, 0.7696, 0], ["As", "4c", 0.2501, 0.2428, 0.2199], ["P", "2b", 0, 0.2189, 0.5]], "relaxed_in": "r²SCAN", "starting_structure": "a calculated one from the Open Quantum Materials Database"}, "ground_state": {"method": "r²SCAN", "program": "our DFT code", "energy_above_hull_meV_per_atom": 3, "magnetic_order": "none"}, "notes_on_the_results": {"notes": ["VASP then ran HSE06 on three of the defect's structures and on the perfect cell, with the atoms held. Those are the states that were stable in r²SCAN or might become so, and the hybrid hasn't tested any other charge. The valence-band top is the perfect cell's highest level, moved by r²SCAN's step from its k-point to the true top, and the gap of 1.3 eV is HSE06's by our DFT code.", "As the Fermi level rises through the gap, the defect's charge goes from 0 to −1. (0/−1) is shallow: no deeper state of its hole was found, and a hydrogen-like model with a calculated band mass of 0.36 free-electron masses binds it by roughly 0.035 eV. No positive state was found to be stable in the gap (though the crossing (+1/−1) lies only 0.04 eV inside the valence band).", "Counting from the valence-band top, the study from r²SCAN's energies, in the same gap, has (0/−1) shallow, about 0.035 eV from the valence-band top by a hydrogen-like model.", "At a charge of −1, it has 1 P at 2.63 Å and 3 As at 2.70 Å, where Ge had 1 P at 2.35 Å and 3 As at 2.43 Å.", "The remaining notes are on the crystal's structure and ground state.", "At its size, the gap in r²SCAN is typically 20 to 40% too narrow, by our tests, and can be under half the real one."]}, "run_times": {"this_property": ["Our DFT code, r²SCAN single point (8 atoms, 60 k-points): 11 s on 4 vCPUs (AMD EPYC).", "Our DFT code, HSE06 single point with band energies (8 atoms, 5×5×5 k-mesh, bands at 3 k-points): 99 s on 16 vCPUs (AMD EPYC).", "Our DFT code, r²SCAN single point with band energies (8 atoms, 135 k-points, bands at 4 k-points): 16 s on 4 vCPUs (AMD EPYC).", "Our DFT code, r²SCAN DFPT Γ-point phonons, permittivity and Born charges with their ground state (8 atoms, 128 k-points, 432-point k-mesh for the density and further k-points of its own for the field's response): 1.8 min on 16 vCPUs (AMD EPYC).", "pydefect, finite-size charge corrections, 8 runs: 2 to 3 s each on 4 vCPUs (AMD EPYC), summing to 19 s.", "Its runs, timed or not, include those on the perfect crystal, and the semilocal search for the defect's structures."]}}